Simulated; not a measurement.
{"formula": "WCl4", "space_group": "C2/m", "property": "relaxed structure and ground state", "method": {"name": "PBE0", "program": "dft", "in_general": "The crystal is relaxed with density functional theory in a plane-wave PAW code, using PBE0, a hybrid functional with a quarter of exact exchange, with spin. DFT starts from a learned potential's guess (PET-MAD or PET-OMat) where that lies near the starting structure, and from the starting structure too where the guess goes far. A few collinear magnetic orders are tried wherever a moment survives, and the relaxation keeps the starting symmetry unless such an order lowers it. All this is at 0 K, for perfectly ordered crystals, without zero-point energy, spin–orbit coupling, a Hubbard U or long-range dispersion forces. Here r²SCAN relaxes each crystal first and searches its magnetic orders. PBE0 then relaxes it again on a coarser k-mesh, and its energy is corrected to the usual mesh by the change that r²SCAN shows between the two. In HSE06, where we tested it, that leaves an error of about 2 meV per atom in an insulator, and up to 20 in a metal. Where both functionals give a crystal no moments and a gap of over 0.15 eV, and r²SCAN shows that the coarser mesh displaces its structure, that is corrected in the same way.", "caveats": ["Here k is in the reciprocal axes of the conventional cell. PBE0 is meant for wide gaps. In our tests, those that it put under 5 eV were 0.5 eV too wide on average, though ZnO's and AgCl's were a little too narrow."]}, "structure": {"cell": {"a": 13.393, "b": 6.445, "c": 8.708, "beta": 130.2}, "sites": [["W", "4g", 0, 0.2024, 0], ["Cl", "4i", 0.1915, 0, 0.1884], ["Cl", "4i", 0.3412, 0, 0.8437], ["Cl", "8j", 0.0017, 0.238, 0.2622]], "relaxed_in": "PBE0", "starting_structure": "a calculated one from the Materials Project", "before_relaxation": {"space_group": "C2/m", "cell": {"a": 12.186, "b": 6.467, "c": 8.289, "beta": 130.82}, "sites": [["W", "4g", 0, 0.2036, 0], ["Cl", "4i", 0.212, 0, 0.1833], ["Cl", "4i", 0.3233, 0, 0.8472], ["Cl", "8j", 0.0216, 0.2383, 0.295]]}}, "values": {"volume_Å3_per_atom": 28.71, "density_g_per_cm3": 3.77, "formation_energy_eV_per_atom": -0.902, "band_gap_eV": 2.1, "least_direct_gap_eV": 2.17, "magnetic_order": "none"}, "notes_on_the_results": {"notes": ["Relaxed WCl₄: space group C2/m, which is within 0.1 Å of space group Immm, 10 atoms in the primitive cell, 28.71 Å³ per atom, 3.77 g/cm³", "Neighbours: W has 6 Cl (2 at 2.28, 2 at 2.35 and 2 at 2.51 Å) and 1 W at 2.61 Å [WCl₆ octahedron, uneven bonds, angles 81 to 113°]. Cl1 has 2 W at 2.35 Å (67° apart). Cl2 has 2 W at 2.51 Å (99° apart). Cl3 has 1 W at 2.28 Å.", "The strongest bonds, judged by their lengths, form chains, and the shortest contact between those is Cl–Cl at 4.13 Å.", "Formation energy: −0.902 eV per atom, from bcc W (space group Im-3m) and Cl₂ molecules.", "Magnetism: no moments. No lower state with moments came from a search in r²SCAN, or from a start with high spins in PBE0.", "r²SCAN had relaxed the crystal to 24.79 Å³ per atom.", "Band gap (PBE0): 2.10 eV, indirect, from a point near k = (0, 0.64, 0) to the zone-boundary point k = (0, 0, 0.5). The least direct gap is 2.17 eV, at a point near k = (0, 0.64, 0). On this structure r²SCAN's gap is 0.61 eV, and its least direct gap is 0.67 eV. Here k is in the reciprocal axes of the conventional cell. PBE0 is meant for wide gaps. In our tests, those that it put under 5 eV were 0.5 eV too wide on average, though ZnO's and AgCl's were a little too narrow."]}, "run_times": {"this_calculation": ["r²SCAN single point, 6 runs (10 atoms): from 6 s (36 k-points) to 23 s (45 k-points, spin-polarised) on 4 vCPUs (AMD EPYC), summing to 80 s.", "r²SCAN relaxation, 2 runs (10 atoms): 12 s (144 k-points, 2 steps) and 35 s (100 k-points, 11 steps) on 16 vCPUs (AMD EPYC).", "PBE0 single point, 3 runs (10 atoms): from 19 s (75 k-points) to 38 s (45 k-points, spin-polarised) on 16 vCPUs, summing to 86 s.", "PBE0 single point, 2 runs (10 atoms, 45 k-points): 68 s and 2.6 min (spin-polarised) on 16 vCPUs.", "PBEsol+U single point (10 atoms, 16 k-points, spin-polarised): 5 s on 4 vCPUs (AMD EPYC).", "PBEsol+U search for the lowest filling of the orbitals (10 atoms, 16 k-points, spin-polarised, light settings): 63 s on 4 vCPUs (AMD EPYC).", "PBEsol+U single point, 3 runs (10 atoms, 16 k-points, spin-polarised): 8 to 48 s each on 4 vCPUs (AMD EPYC), summing to 65 s.", "PBE0 relaxation, 2 runs (10 atoms): 42 s (36 k-points, 2 steps) and 2.5 min (45 k-points, 10 steps) on 16 vCPUs (Intel Xeon).", "r²SCAN single point with band energies (10 atoms, 75 k-points, bands at 113 k-points): 18 s on 16 vCPUs (AMD EPYC).", "r²SCAN single point with band energies (10 atoms, 75 k-points, bands at 30 k-points): 10 s on 4 vCPUs (AMD EPYC).", "PBE0 single point with band energies (10 atoms, 75 k-points, bands at 4 k-points): 67 s on 16 vCPUs (AMD EPYC).", "Together these used 3.1 vCPU-hours."]}}